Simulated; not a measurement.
{"formula": "Sr2AmSbO6", "space_group": "P2_1/c", "property": "Mössbauer parameters", "of": {"nucleus": "121Sb"}, "method": {"name": "r²SCAN", "program": "dft", "known_error": "In our tests its isomer shifts missed 16 measured ones by 0.5 mm/s on average, and its quadrupole couplings missed 83 measured ones of various elements, three of them Sb's, by 10% in the median."}, "notes": ["The parameters are for atoms at rest. Velocities are for the γ ray of 37.13 keV. The coupling is eQVzz, for the ground level's tabulated quadrupole moment Q of −543 mb (Stone, IAEA, INDC(NDS)-0833, 2021).", "The hyperfine field rests on the calculated magnetic order, leaves out its orbital and dipolar parts, and isn't given as a value. At Sb in Pd₂MnSb it was 15% too large (Phys. Rev. C 13, OSTI 7362589).", "The isomer shift is against InSb, from the density at the nucleus by a straight line that is fitted to the measured shifts of 16 sites. In our tests that line put InSb itself at +0.47 mm/s, and not at zero. How well it ranks similar crystals hasn't been tested.", "Spin–orbit coupling is left out, which can move the gradients at and beside Am and Sb. In our tests it moved some heavy elements' by next to nothing, and Bi's in Bi₂Se₃ by over half.", "The gradients are those of the magnetic state, whose order, uneven filling of the orbitals or slight distortion can give a site a gradient or an asymmetry that the structure's symmetry forbids.", "Where the asymmetry is near 1, the signs and Vzz's axis say little.", "The remaining notes are on the crystal's structure and ground state.", "Nearly all the compounds of Am from which the hull is built are copies of like elements' compounds, so a missing competing phase is likelier than usual.", "A partly filled 5f shell has several states in r²SCAN, and a calculation can end in one that is up to 0.1 eV per atom above the lowest, with another gap and another ranking of the magnetic orders. In our tests against measurement, r²SCAN bound trivalent americium too weakly, by about 0.8 eV for each Am atom, and tetravalent by 0.4. So it can make americium divalent where it really isn't.", "The ground state's moments on americium are the spins alone, without the orbital moments that spin–orbit coupling brings. In trivalent americium, the usual kind, the orbital moment cancels the spin, so americium may really have no moment.", "r²SCAN puts the filled 5f levels of americium too high and the empty ones too low, so the real gap may be much wider than r²SCAN's, as it was by 1.5 to 2 eV in our tests of three dioxides.", "The ground state's two gaps alone don't show whether spin–orbit coupling has inverted the bands.", "With spin–orbit coupling a gap in r²SCAN is usually too narrow, unless the bands are inverted, so it needn't be nearer the real one than the gap without.", "r²SCAN can choose the wrong magnetic order, or give one to a crystal that really has none."], "values": {"sites": {"Sb": {"isomer_shift_mm_per_s": 7.8, "quadrupole_coupling_mm_per_s": 0.64, "Vzz_1e21_V_per_m2": -1.47, "asymmetry": 0.84, "Vzz_axis": "at 19° to its shortest bond (to O)", "contact_hyperfine_field_T": null}}}, "structure": {"cell": {"a": 5.892, "b": 5.974, "c": 10.173, "beta": 124.91}, "sites": [["Sr", "4e", 0.2608, 0.0401, 0.7501], ["Am", "2a", 0, 0, 0], ["Sb", "2d", 0.5, 0, 0.5], ["O", "4e", 0.1806, 0.0339, 0.2701], ["O", "4e", 0.2728, 0.6937, 0.0427], ["O", "4e", 0.3658, 0.2292, 0.0534]], "relaxed_in": "r²SCAN", "starting_structure": "a guess, made by putting other elements into another crystal's structure, with its cell estimated from like compounds, by learned potentials and a fit to DFT's volumes"}, "ground_state": {"method": "r²SCAN", "program": "dft", "energy_above_hull_meV_per_atom": 0, "magnetic_order": "ferromagnetic"}, "notes_on_the_results": {"notes": ["At Sb the calculation gives a contact hyperfine field of +34.3 T, counted as positive along the crystal's net spin moment.", "By Löwdin's projections, Sb's valence shell holds 0.96 s and 1.78 p electrons, of which the p orbital along the axis of Vzz holds 0.59 electrons, and the two across it 0.59 each on average. These counts move charge from anions to cations, so they compare only between sites with like neighbours, and to about 0.03 electron. In our tests an imbalance of under 0.2 electron followed the gradient poorly. In a few test crystals an s electron was worth about −19 mm/s of shift, and a p electron +1."]}, "run_times": {"this_property": ["r²SCAN single point with electric field gradients (20 atoms, 160 k-points, spin-polarised): 80 s on 16 vCPUs (Intel Xeon).", "r²SCAN single point (20 atoms, 160 k-points, spin-polarised): 79 s on 16 vCPUs (Intel Xeon).", "Together these used 42 vCPU-minutes."]}}